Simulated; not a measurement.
{"series": "Wet etching by HCl, with 3 further water molecules: Sn(OH)₃ bound to a metal through O", "what_changes": "the group that leaves", "about": "These values are gathered from the members' own records, and the series may have further members that aren't given here. A pair of members is compared in the methods that have both. The methods disagree on it if two put it in opposite orders, each by more than any stated margin, and it's otherwise too close to tell if one is within that margin. Signs are counted likewise. A percentage is null where the mean size is within the margin. Agreement between methods doesn't show that they're right.", "quantities": [{"quantity": "the free-energy barrier at 25 °C, in kJ/mol, as the largest rise from the separate reactants, their complex or an intermediate", "methods_and_checks": ["Each cluster is a free molecule, whose name gives the bond that breaks after a dash, or as atoms 1 and 2 of its SMILES, and one step's rate isn't a film's etch rate. The functionals' values are def2-TZVPD single points by PySCF 2.15.1, in SMD water unless another continuum is named, on B3LYP-D4's structures, which a learned potential proposed, and with B3LYP-D4's vibrations. Any CCSD(T) is Psi4 1.11's DLPNO, with MP2's correction to the basis limit and ωB97M-V's solvation. The separate reactants are the cluster alone, and the etchant with its waters, each at 1 mol/L but for water, which is pure. Every method's barrier is along the path whose top is the lowest found by ωB97M-V, though it may start from a minimum beside that path, and every method's highest free energy is on that same path, which needn't be the lowest by the other methods. These calculations missed their check against measurements. ωB97M-V's barriers are 13 kJ/mol (17%) off on average for molecules in water, and order 49 of 53 clearly different pairs rightly, but its differences are about as far off as the measured ones are large. Against films' etch rates it's 27 kJ/mol (30%) off for Si, Ge and their compounds, and 44 (54%) too low for metals' oxides. It orders only 24 of 35 clear pairs of films rightly, and wrongly makes nitride faster than silica in dilute HF, and Ge slower than Si in H₂O₂.", "A metal starts with at most four neighbours here, fewer than it has in many solids, and so may react far more easily than its film. Its levels include its uptake of water, which is taken to be fast, so they aren't like for like with a nonmetal's. It can take up only the case's own few waters, which it shares with any second metal, so it may still have too few.", "The etchant's parts start together, and the cost of bringing them together from a dilute bath is left out."], "members": [{"member": "Sn(OH)₃–OIn(OH)₂(H₂O)", "note": "Binding first. Its zero leaves out the coming together of Cl⁻ and H₃O⁺ from a dilute bath, whose free energy is +22 kJ/mol by ωB97M-V at 1 mol/L, from three waters round each.", "ωB97M-V": 50.4, "PBE0-D3(BJ)": 45.6, "r²SCAN-D4": 50.1, "LC-ωPBE-D3(BJ)": 51.1, "ωB97M-V in C-PCM": 41.4}, {"member": "Sn(OH)₃–OGa(OH)₂(H₂O)", "note": "Binding first. Its zero leaves out the coming together of Cl⁻ and H₃O⁺ from a dilute bath, whose free energy is +22 kJ/mol by ωB97M-V at 1 mol/L, from three waters round each.", "ωB97M-V": 53.1, "PBE0-D3(BJ)": 47.6, "r²SCAN-D4": 51.0, "LC-ωPBE-D3(BJ)": 53.5, "ωB97M-V in C-PCM": 54.8}, {"member": "Sn(OH)₃–OZn(OH)(H₂O)₂", "note": "Binding first. Its zero leaves out the coming together of Cl⁻ and H₃O⁺ from a dilute bath, whose free energy is +22 kJ/mol by ωB97M-V at 1 mol/L, from three waters round each.", "ωB97M-V": 63.2, "r²SCAN-D4": 62.1, "ωB97M-V in C-PCM": 64.4}, {"member": "Sn(OH)₃–OSn(OH)₃", "note": "Binding first. Its zero leaves out the coming together of Cl⁻ and H₃O⁺ from a dilute bath, whose free energy is +22 kJ/mol by ωB97M-V at 1 mol/L, from three waters round each.", "ωB97M-V": 46.4, "PBE0-D3(BJ)": 42.4, "r²SCAN-D4": 46.4, "LC-ωPBE-D3(BJ)": 48.4, "ωB97M-V in C-PCM": 42.6}]}, {"quantity": "the path's highest free energy above the separate reactants at 25 °C, in kJ/mol", "methods_and_checks": ["Each cluster is a free molecule, whose name gives the bond that breaks after a dash, or as atoms 1 and 2 of its SMILES, and one step's rate isn't a film's etch rate. The functionals' values are def2-TZVPD single points by PySCF 2.15.1, in SMD water unless another continuum is named, on B3LYP-D4's structures, which a learned potential proposed, and with B3LYP-D4's vibrations. Any CCSD(T) is Psi4 1.11's DLPNO, with MP2's correction to the basis limit and ωB97M-V's solvation. The separate reactants are the cluster alone, and the etchant with its waters, each at 1 mol/L but for water, which is pure. Every method's barrier is along the path whose top is the lowest found by ωB97M-V, though it may start from a minimum beside that path, and every method's highest free energy is on that same path, which needn't be the lowest by the other methods. These calculations missed their check against measurements. ωB97M-V's barriers are 13 kJ/mol (17%) off on average for molecules in water, and order 49 of 53 clearly different pairs rightly, but its differences are about as far off as the measured ones are large. Against films' etch rates it's 27 kJ/mol (30%) off for Si, Ge and their compounds, and 44 (54%) too low for metals' oxides. It orders only 24 of 35 clear pairs of films rightly, and wrongly makes nitride faster than silica in dilute HF, and Ge slower than Si in H₂O₂.", "A metal starts with at most four neighbours here, fewer than it has in many solids, and so may react far more easily than its film. Its levels include its uptake of water, which is taken to be fast, so they aren't like for like with a nonmetal's. It can take up only the case's own few waters, which it shares with any second metal, so it may still have too few.", "The etchant's parts start together, and the cost of bringing them together from a dilute bath is left out."], "members": [{"member": "Sn(OH)₃–OIn(OH)₂(H₂O)", "ωB97M-V": -100.7, "PBE0-D3(BJ)": -80.3, "r²SCAN-D4": -100.4, "LC-ωPBE-D3(BJ)": -91.4, "ωB97M-V in C-PCM": -122.6}, {"member": "Sn(OH)₃–OGa(OH)₂(H₂O)", "ωB97M-V": -59.6, "PBE0-D3(BJ)": -34.6, "r²SCAN-D4": -57.5, "LC-ωPBE-D3(BJ)": -44.4, "ωB97M-V in C-PCM": -71.2}, {"member": "Sn(OH)₃–OZn(OH)(H₂O)₂", "ωB97M-V": -90.5, "r²SCAN-D4": -90.4, "ωB97M-V in C-PCM": -108.3}, {"member": "Sn(OH)₃–OSn(OH)₃", "ωB97M-V": -74.8, "PBE0-D3(BJ)": -53.8, "r²SCAN-D4": -77.7, "LC-ωPBE-D3(BJ)": -67.1, "ωB97M-V in C-PCM": -85.5}]}, {"quantity": "the free energy of the whole reaction with the neutral reagent, between separate molecules with no explicit water at 25 °C, in kJ/mol", "methods_and_checks": ["Each cluster is a free molecule, whose name gives the bond that breaks after a dash, or as atoms 1 and 2 of its SMILES, and one step's rate isn't a film's etch rate. The functionals' values are def2-TZVPD single points by PySCF 2.15.1, in SMD water unless another continuum is named, on B3LYP-D4's structures, which a learned potential proposed, and with B3LYP-D4's vibrations. Any CCSD(T) is Psi4 1.11's DLPNO, with MP2's correction to the basis limit and ωB97M-V's solvation. The separate reactants are the cluster alone, and the etchant with its waters, each at 1 mol/L but for water, which is pure.", "Against eight measured equilibria, ωB97M-V's net reactions are 28 kJ/mol (109%) too favourable for the four in which HF replaces a borate's OH, and 6 (47%) off on average for the rest."], "members": [{"member": "Sn(OH)₃–OIn(OH)₂(H₂O)", "ωB97M-V": -55.6, "PBE0-D3(BJ)": -57.7, "r²SCAN-D4": -53.0, "LC-ωPBE-D3(BJ)": -52.2, "CCSD(T)": -50.6, "ωB97M-V in C-PCM": -46.8}, {"member": "Sn(OH)₃–OGa(OH)₂(H₂O)", "ωB97M-V": -56.3, "PBE0-D3(BJ)": -58.2, "r²SCAN-D4": -53.5, "LC-ωPBE-D3(BJ)": -52.5, "CCSD(T)": -53.6, "ωB97M-V in C-PCM": -47.3}, {"member": "Sn(OH)₃–OZn(OH)(H₂O)₂", "ωB97M-V": -55.7, "PBE0-D3(BJ)": -56.8, "r²SCAN-D4": -51.2, "LC-ωPBE-D3(BJ)": -53.5, "CCSD(T)": -53.7, "ωB97M-V in C-PCM": -40.7}, {"member": "Sn(OH)₃–OSn(OH)₃", "ωB97M-V": -66.0, "PBE0-D3(BJ)": -70.0, "r²SCAN-D4": -65.9, "LC-ωPBE-D3(BJ)": -63.0, "CCSD(T)": -60.8, "ωB97M-V in C-PCM": -59.3}], "agreement": {"margin": 4.0, "all methods": {"on_each_member's_sign": {"agree": 4, "disagree": 0}, "on_each_pair's_order": {"agree": 3, "disagree": 0, "too_close_to_tell": 3}}, "PBE0-D3(BJ) against ωB97M-V": {"on_each_member's_sign": {"agree": 4, "disagree": 0}, "on_each_pair's_order": {"agree": 3, "disagree": 0, "too_close_to_tell": 3}, "mean_difference": -2.28, "mean_absolute_difference_as_percent_of_the_mean_size": 3.9, "mean_absolute_difference_in_changes_between_members_as_percent_of_their_mean_size": 28.0}, "r²SCAN-D4 against ωB97M-V": {"on_each_member's_sign": {"agree": 4, "disagree": 0}, "on_each_pair's_order": {"agree": 3, "disagree": 0, "too_close_to_tell": 3}, "mean_difference": 2.5, "mean_absolute_difference_as_percent_of_the_mean_size": 4.3, "mean_absolute_difference_in_changes_between_members_as_percent_of_their_mean_size": 42.1}, "LC-ωPBE-D3(BJ) against ωB97M-V": {"on_each_member's_sign": {"agree": 4, "disagree": 0}, "on_each_pair's_order": {"agree": 3, "disagree": 0, "too_close_to_tell": 3}, "mean_difference": 3.1, "mean_absolute_difference_as_percent_of_the_mean_size": 5.3, "mean_absolute_difference_in_changes_between_members_as_percent_of_their_mean_size": 16.4}, "CCSD(T) against ωB97M-V": {"on_each_member's_sign": {"agree": 4, "disagree": 0}, "on_each_pair's_order": {"agree": 3, "disagree": 0, "too_close_to_tell": 3}, "mean_difference": 3.72, "mean_absolute_difference_as_percent_of_the_mean_size": 6.4, "mean_absolute_difference_in_changes_between_members_as_percent_of_their_mean_size": 37.4}, "ωB97M-V in C-PCM against ωB97M-V": {"on_each_member's_sign": {"agree": 4, "disagree": 0}, "on_each_pair's_order": {"agree": 3, "disagree": 0, "too_close_to_tell": 3}, "mean_difference": 9.88, "mean_absolute_difference_as_percent_of_the_mean_size": 16.9, "mean_absolute_difference_in_changes_between_members_as_percent_of_their_mean_size": 78.9}}}]}